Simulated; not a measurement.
{"formula": "LiPr2RhO6", "space_group": "P2_1/c", "property": "magnetic ground state among collinear orders", "method": {"name": "r²SCAN", "program": "our DFT code", "known_error": "On oxides and halides that come out as metals without a U in our tests, it told rightly whether a magnet has a net moment or is an antiferromagnet in 25 of 44, and gave moments to 32 of 38 that have no magnetic order. Its competing phases and elements may have used any of our builds. Put on one zero, their energies agreed within 0.13 meV per atom in nine of ten, but about one magnetic run in fifty ended in another state."}, "notes": ["The moments are spins alone, and a site's is that within a sphere whose radius is about 0.4 of its atom's shortest bond. That holds only a third to three quarters of a 4d or 5d ion's spin.", "A label such as O1 counts that element's sites, in the structure's order.", "Pr is calculated as trivalent, with its 4f electrons held in the core, so their moment and levels are left out. Its PAW file is pslibrary's, regenerated with an added f projector that was set by agreement with VASP.", "Without a U, r²SCAN can turn an insulating oxide or halide with moments into a metal.", "r²SCAN can give a metal moments that are too large, or that the real one lacks, and can choose the wrong order."], "caution": "Some of these results are doubtful; see the notes after them.", "structure": {"cell": {"a": 5.439, "b": 5.671, "c": 9.437, "beta": 124.26}, "sites": [["Li", "2a", 0, 0, 0], ["Pr", "4e", 0.2335, 0.0627, 0.7468], ["Rh", "2d", 0.5, 0, 0.5], ["O", "4e", 0.1628, 0.1946, 0.4562], ["O", "4e", 0.2708, 0.7177, 0.4574], ["O", "4e", 0.3347, 0.0191, 0.2533]], "relaxed_in": "r²SCAN", "starting_structure": "a calculated one from the Alexandria database"}, "values": {"magnetic_order_without_4f_moments": "ferromagnetic", "kind_of_order_is_decided_in_this_method": true, "net_moment_without_4f_moments_μB_per_formula_unit": 2.0, "magnetisation_without_4f_moments_T": 0.19, "site_moments_without_4f_moments_μB": {"Rh": 0.91, "O1": 0.1, "O2": 0.19, "O3": 0.09}, "spin_polarisation_at_fermi_level_percent_without_4f_moments": -100, "whole_band_gap_of_the_insulating_spin_eV": 3.06, "list_of_orders": [{"order": "parallel spins", "energy_meV_per_magnetic_atom": 0}, {"order": "spins opposed in none of the Rh–Rh pairs at 5.44 Å, half at 5.50 Å and all at 5.67 Å", "energy_meV_per_magnetic_atom": 6.3}, {"order": "spins opposed in half of the Rh–Rh pairs at 5.44 Å, half at 5.50 Å and all at 5.67 Å", "energy_meV_per_magnetic_atom": 7.2}, {"order": "spins opposed in all of the Rh–Rh pairs at 5.44 Å, half at 5.50 Å and all at 5.67 Å", "energy_meV_per_magnetic_atom": 9.7}]}, "ground_state": {"method": "r²SCAN", "program": "our DFT code", "energy_above_hull_meV_per_atom": 0}, "notes_on_the_results": {"notes": ["By their coarse meshes of k-points, the list's energies can be several meV off.", "The polarisation is averaged over about 0.1 eV, and is negative since it favours the minority spin.", "This is the lowest state found from ten collinear starts. The list's distances and energies, per Rh, are from rougher runs with fewer k-points, on the structure relaxed from parallel spins. With the two compared states relaxed and with the full k-points, the best other state of short period (spins opposed in all of the pairs at 5.44 Å, half at 5.50 Å and all at 5.67 Å) lies 8.3 meV per Rh higher. An order that turns over less often, as with two layers up and two down, or unevenly, as with one spin in four, lies closer to parallel spins, at +5.4 meV per Rh with the full k-points, but isn't counted as the best other state. At least one more order whose period is longer than the shortest in its direction lies closer too, and isn't counted either. The list leaves out further states, from +9.9 up.", "It is a half-metal, with its gap in the majority spin.", "The ground state leaves out spin–orbit coupling, which is strong on Rh, and can change or remove the moments, and with them the order and any gap."]}}